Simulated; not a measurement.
{"title": "HCl turning OH into H₂O, on bare RuO₂(110) (after 1 HCl)", "sort": "an anion's removal by an acid", "process": "chemical etching, by neutral molecules or atoms in a vacuum, with no ions, light or solvent", "equation": "*Ru + *OH + HCl(g) → *Ru–Cl + H₂O(g)", "notation": "A star marks an atom that is bound to the rest of the solid, a dot a dangling bond, and (g) one molecule or atom in the gas. A cation is written with every halogen that touches it, shared ones included, and without its other anions, so that isn't its valence.", "surface": "bare RuO₂(110). The surface had already been through *Ru + *O + HCl(g) → *Ru–Cl + *O–H. Each earlier step gave the lowest such product that a search found, whatever its barrier.", "molecules": ["HCl, hydrogen chloride"], "series": [{"series": "A molecule parts over two of the surface's atoms (the etchant: HCl; the proton's relay: none; the earlier steps: 1 × HCl on one anion; the atoms to which its halves are drawn: a cation and OH)", "what_changes": "the surface and its site", "here": "bare RuO₂(110); Ru and OH"}, {"series": "A molecule parts over two of the surface's atoms (the etchant: HX; the proton's relay: none; the surface: bare RuO₂(110); the earlier steps: 1 × HX on one O; the atoms to which its halves are drawn: Ru and OH)", "what_changes": "the halogen X", "here": "Cl"}], "method": {"slab": "The slab was cut from the bulk crystal, with 3 trilayers. The lowest is held at the bulk's places. For this record DFT relaxed all but the 36 held atoms of the slab's 110 (Ru₃₆HO₇₂Cl), in a periodic cell of 11.25 by 11.25 Å at 112° (1.18 nm²) that is 25 Å high.", "dft": "Plane-wave PAW DFT, with a cutoff of 540 eV (around which the plane waves fade out), a 3×3 mesh of k-points centred on Γ, Gaussian smearing of 0.2 eV and a dipole correction. Each gas is one molecule in a box, at the same cutoff. Structures were converged on r²SCAN+rVV10's own forces, to 0.03 eV/Å unless a doubt says otherwise, by our optimiser, in which a learned potential only chooses the next point. Each energy is then a single point with a search for lower electronic states, magnetic ones included. That search keeps the metal's magnetic order.", "search": "Paths were searched with the potential PET-MAD (PET-MAD-S 1.6, learned from r²SCAN without spin), with D3(BJ) added. From 3 choices of reacting atoms it relaxed 80 poses with the bonds half made, tried to climb from 3 of them to saddles, and drove the bonds from 10 other starts, and found 7 paths, repeats included. The choices were of these sorts: over two bonded atoms; over two atoms that aren't bonded. One of the lowest paths was then tried in DFT. A lower path, or another reaction altogether, may exist. Any barrier between the gas and the path's start wasn't searched for in DFT. Beside those counts, a second search from 23 new starts, with another learned potential, offered DFT no further path. The lowest product was also sought by a second search, from new starts.", "zero_point_terms": "They are harmonic, from the vibrations of 19 atoms at and around the reacting bonds, with all the others held."}, "known_errors": ["This sort of step hasn't been checked against measurements. Where 17 saddles from the same search were set against experiments, mostly for small molecules on silicon and metals, r²SCAN+rVV10's energy from the gas was off by 0.38 eV on average (70% of their mean size), and too low in 16. In a related check of 14 measured bonds of H, O, Cl and I atoms to metals, r²SCAN+rVV10 overbound by a mean 12% (28% in the four with a halogen), where RPBE erred by 5%.", "In a random 44 steps with a whole barrier, a harder search from another seed moved that by a mean 0.04 eV (3%), and lowered no highest saddle by over 0.05 eV, but in two it found only a barrier 0.3 or 0.5 eV (5 or 48%) higher. Of eight with a partial or stray path, it lowered one by 1.05 eV (75% of those barriers' mean). Of 11 with no barrier, it gave a saddle in one. ", "Energies are electronic ones, extrapolated to no smearing, with no zero-point, thermal or entropy terms and no spin–orbit coupling. They hold for this slab and coverage, and the slab's size wasn't varied for this case.", "A surface that earlier steps prepared may not be in its lowest form. "], "reacting_bonds": {"mechanism_searched": "The molecule's Cl goes to Ru. Its H goes to OH, which leaves as H₂O.", "site_and_mechanism": "over two atoms that aren't bonded", "bonds_to_form": ["Ru79–Cl111", "O103–H112"], "bonds_to_break": ["Cl111–H112"], "bonds_free_to_break_or_stay": ["O103–Ru85", "O103–Ru87"]}, "outcome": "No barrier was found along this path. DFT followed it downhill to the reacted state. It starts 0.19 eV below the reactants apart, with the gas's nearest atom 2.6 Å from one of the surface's. The step's largest rise is from the path's end to the products apart.", "values": [{"quantity": "barrier from the path's start to its end", "definition": "No saddle was found, in r²SCAN+rVV10. The other methods didn't test that.", "eV": {"r²SCAN+rVV10": 0.0}}, {"quantity": "largest rise", "definition": "Each method's own largest rise from one state to a later one, between the reactants and the products, among the states that it calculated. In r²SCAN+rVV10 it's from the path's end to the products apart. In r²SCAN+rVV10 its surface after the step lies 1.08 eV above the lowest product found, so a better way to the gas may need up to that much less.", "eV": {"r²SCAN+rVV10": 2.48, "rev-vdW-DF2": 2.23, "RPBE": 1.44}, "agreement": "The slab's 2 methods with dispersion span 0.25 eV, or 10% of r²SCAN+rVV10's value.", "zero_point_term_to_add_eV": {"r²SCAN+rVV10": -0.13}}, {"quantity": "reaction energy", "definition": "The energy of the products apart less that of the reactants apart. It's negative where the step releases energy. The surface after was relaxed from this path's end, and may not be in its lowest form.", "eV": {"r²SCAN+rVV10": 0.91, "rev-vdW-DF2": 0.75, "RPBE": 0.56}, "zero_point_term_to_add_eV": {"r²SCAN+rVV10": 0.03}}, {"quantity": "reaction energy to the lowest product found"}, {"quantity": "reaction energy before anything leaves", "definition": "The energy of the path's end less that of the reactants apart.", "eV": {"r²SCAN+rVV10": -1.57, "rev-vdW-DF2": -1.48, "RPBE": -0.88}, "zero_point_term_to_add_eV": {"r²SCAN+rVV10": 0.16}}, {"quantity": "desorption energy of what leaves", "definition": "The energy of the products apart less that of the path's end. It includes the surface's relaxation afterwards, and no barrier to it was searched for. In r²SCAN+rVV10 its surface after the step lies 1.08 eV above the lowest product found, so a better way to the gas may need up to that much less.", "eV": {"r²SCAN+rVV10": 2.48, "rev-vdW-DF2": 2.23, "RPBE": 1.44}, "zero_point_term_to_add_eV": {"r²SCAN+rVV10": -0.13}}], "notes": ["In rev-vdW-DF2 the atoms' moments differ much from r²SCAN+rVV10's in the surface before the step, the path's end and the surface after the step.", "In RPBE the atoms' moments differ much from r²SCAN+rVV10's in the surface before the step, the path's end and the surface after the step."], "states": {"about": "All of these are r²SCAN+rVV10's, unless a key names another method. An atom's number is its place in the cell, and a bonded neighbour is any atom within about 1.3 times the sum of the covalent radii, which at a saddle can be a mere contact. Energies count from the surface before the step, with any arriving gas far away. Stiff vibrations are the harmonic ones above 1300 cm⁻¹, of the atoms around the reacting bonds alone. Atoms' moments are Hirshfeld's. Where a molecule has no bound empty level, its LUMO is a state of its box. A d band's centre is taken from 10 eV below the Fermi level to 5 eV above. The dipole is the whole cell's, and is positive where its positive end is on top.", "in_order": [{"state": "the surface before the step", "is": "a minimum", "lengths_Å": {"O103–Ru85": 2.05, "O103–Ru87": 2.05}, "stiff_vibrations_per_cm": [3527], "bonded_neighbours_Å": {"Ru79": "O67 1.85, O100 1.97, O101 1.97, O91 1.98, O93 1.98", "Ru85": "O97 1.92, O91 1.94, O104 1.94, O74 1.99, O73 2.02, O103 2.05", "Ru87": "O99 1.92, O93 1.94, O105 1.94, O75 1.99, O73 2.02, O103 2.05", "O103": "H110 0.98, Ru85 2.05, Ru87 2.05"}, "bader_charges_e": {"Ru79": 1.74, "Ru85": 1.91, "Ru87": 1.9, "O103": -1.09}, "moments_muB": {"cell": 9.32, "Ru79": -0.93, "Ru85": 1.13, "Ru87": 1.13, "O103": 0.07}, "work_function_eV": 6.0, "d_band_centres_from_the_fermi_level_eV": {"Ru79": -1.43, "Ru85": -1.25, "Ru87": -1.25}, "cell's_moment_by_method_muB": {"r²SCAN+rVV10": 9.3, "rev-vdW-DF2": 5.5, "RPBE": 6.8}, "dipole_e_Å": -0.13}, {"state": "the arriving gas", "is": "a molecule of HCl", "lengths_Å": {"Cl111–H112": 1.28}, "stiff_vibrations_per_cm": [2974], "bonded_neighbours_Å": {"Cl111": "H112 1.28", "H112": "Cl111 1.28"}, "bader_charges_e": {"Cl111": -0.29, "H112": 0.29}, "homo_lumo_gap_eV": {"r²SCAN+rVV10": 7.77}}, {"state": "the path's start", "is": "no minimum, but the point from which DFT's free relaxation began, as the potential's search placed it", "energy_eV": -0.19, "lengths_Å": {"Ru79–Cl111": 4.28, "O103–H112": 2.64, "Cl111–H112": 1.28, "O103–Ru85": 2.05, "O103–Ru87": 2.05}}, {"state": "the path's end", "is": "a minimum", "energy_eV": -1.57, "lengths_Å": {"Ru79–Cl111": 2.36, "O103–H112": 1.01, "Cl111–H112": 2.04, "O103–Ru85": 2.2, "O103–Ru87": 2.2}, "stiff_vibrations_per_cm": [1507, 2962, 2978], "bonded_neighbours_Å": {"Ru79": "O67 1.94, O101 1.98, O100 1.98, O93 2.00, O91 2.00, Cl111 2.36", "Ru85": "O91 1.92, O97 1.92, O74 1.94, O104 1.95, O73 2.03, O103 2.20", "Ru87": "O93 1.92, O99 1.92, O75 1.94, O105 1.95, O73 2.03, O103 2.20", "O103": "H110 1.01, H112 1.01, Ru87 2.20, Ru85 2.20", "Cl111": "Ru79 2.36", "H112": "O103 1.01"}, "bader_charges_e": {"Ru79": 1.78, "Ru85": 1.83, "Ru87": 1.83, "O103": -1.21, "Cl111": -0.54, "H112": 0.64}, "moments_muB": {"cell": 9.34, "Ru79": -1.01, "Ru85": 0.98, "Ru87": 0.98, "O103": 0.0, "Cl111": -0.05, "H112": 0.0}, "work_function_eV": 6.13, "dipole_e_Å": -0.22}, {"state": "the surface after the step", "is": "a minimum", "lengths_Å": {"Ru79–Cl111": 2.28}, "bonded_neighbours_Å": {"Ru79": "O67 1.97, O101 1.98, O100 1.98, O91 2.00, O93 2.00, Cl111 2.28", "Ru85": "O91 1.91, O97 1.91, O74 1.95, O104 1.95, O73 2.03", "Ru87": "O93 1.91, O99 1.91, O75 1.95, O105 1.95, O73 2.02", "Cl111": "Ru79 2.28"}, "bader_charges_e": {"Ru79": 1.79, "Ru85": 1.73, "Ru87": 1.73, "Cl111": -0.46}, "moments_muB": {"cell": 9.67, "Ru79": -1.08, "Ru85": 1.12, "Ru87": 1.12, "Cl111": -0.13}, "work_function_eV": 6.44, "cell's_moment_by_method_muB": {"r²SCAN+rVV10": 9.7, "rev-vdW-DF2": 6.2, "RPBE": 7.3}, "dipole_e_Å": -0.42}, {"state": "the leaving gas", "is": "a molecule of H₂O", "lengths_Å": {"O103–H112": 0.96}, "stiff_vibrations_per_cm": [1642, 3810, 3911], "bonded_neighbours_Å": {"O103": "H112 0.96, H110 0.96", "H112": "O103 0.96"}, "bader_charges_e": {"O103": -1.13, "H112": 0.57}, "homo_lumo_gap_eV": {"r²SCAN+rVV10": 7.22}}]}, "structures": {"about": "Positions in Å of the reacting groups and the atoms that hold them, with the vacuum along +z. The minima and saddles are r²SCAN+rVV10's. The slab is periodic in its plane, so two bonded atoms may be printed a cell apart.", "the path's start": "O67 7.89 6.11 11.58; O73 9.65 8.71 12.35; O74 12.26 6.96 12.34; O75 7.07 10.48 12.34; Ru79 7.90 6.11 13.44; Ru85 10.99 7.83 13.60; Ru87 8.35 9.62 13.60; O91 9.86 6.25 13.62; O93 7.30 7.99 13.62; O97 12.05 9.43 13.54; O99 9.44 11.20 13.54; O100 5.94 5.99 13.63; O101 8.50 4.25 13.63; O103 9.70 8.77 14.89; O104 12.28 6.96 14.75; O105 7.06 10.50 14.75; H110 10.16 9.45 15.44; Cl111 8.56 6.90 17.59; H112 9.24 7.97 17.36", "the path's end": "O67 7.88 6.09 11.61; O73 9.66 8.71 12.35; O74 12.27 6.94 12.33; O75 7.05 10.48 12.33; Ru79 7.90 6.11 13.55; Ru85 11.02 7.79 13.55; Ru87 8.30 9.63 13.55; O91 9.89 6.24 13.54; O93 7.27 8.01 13.54; O97 12.04 9.41 13.54; O99 9.43 11.18 13.54; O100 5.92 5.98 13.61; O101 8.50 4.23 13.61; O103 9.66 8.71 15.02; O104 12.29 6.92 14.74; O105 7.02 10.50 14.74; H110 10.13 9.40 15.57; Cl111 8.05 6.34 15.89; H112 9.18 8.01 15.57"}, "notes_on_the_results": {"doubts": ["This slab's lowest state is magnetic in r²SCAN+rVV10, and more weakly so in RPBE, which wasn't checked against a measurement."]}, "run_times": ["search for the lowest product with the learned potential PET-MAD and D3(BJ), 2 runs (110 to 112 atoms): 188 to 333 s each on 16 vCPUs (AMD EPYC, Intel Xeon).", "r²SCAN+rVV10 relaxation, with the learned potential PET-MAD choosing the steps, 7 runs (108 to 112 atoms): 652 to 1,239 s each on 32 vCPUs (AMD EPYC, Intel Xeon).", "r²SCAN+rVV10 single point, with a search for lower electronic states, 9 runs (108 to 112 atoms): 298 to 2,183 s each on 32 vCPUs (AMD EPYC, Intel Xeon).", "r²SCAN+rVV10 relaxation of a molecule in the DFT code, with the learned potential PET-MAD choosing the steps, 2 runs (2 to 3 atoms): 11 to 27 s each on 8 vCPUs (AMD EPYC).", "r²SCAN+rVV10 single point of a molecule in the DFT code, with a search for lower electronic states, 2 runs (2 to 3 atoms): 15 to 16 s each on 8 vCPUs (AMD EPYC).", "relaxations with the learned potential PET-MAD and D3(BJ), 2 runs (109 to 110 atoms): 133 to 316 s each on 8 vCPUs (AMD EPYC).", "search for the step's paths with the learned potential PET-MAD and D3(BJ) (112 atoms): 1,791 s on 16 vCPUs (AMD EPYC).", "starts for a second search with the learned potential PET-MAD and D3(BJ) (112 atoms): 327 s on 8 vCPUs (AMD EPYC).", "searches for saddles and their ends with a learned potential, and not DFT (112 atoms): 21 s on one shared H100.", "r²SCAN+rVV10 search for saddles and their ends in the DFT code, with the learned potential PET-MAD choosing the steps (112 atoms): 1,227 s on 32 vCPUs (Intel Xeon).", "first guesses at the step's saddles with the learned potential PET-MAD and D3(BJ) (112 atoms): 236 s on 16 vCPUs (Intel Xeon).", "relaxations with a learned potential, and not DFT (109 atoms): 29 s on one shared H100.", "checks of the proposed structures with the learned potential PET-MAD and D3(BJ) (112 atoms): 58 s on 8 vCPUs (AMD EPYC).", "rev-vdW-DF2 single point, with a search for lower electronic states, 2 runs (109 to 110 atoms): 275 to 445 s each on 32 vCPUs (AMD EPYC, AMD EPYC 9755).", "RPBE single point, with a search for lower electronic states, 2 runs (109 to 110 atoms): 229 to 238 s each on 32 vCPUs (AMD EPYC).", "rev-vdW-DF2 single point of a molecule in the DFT code, with a search for lower electronic states, 2 runs (2 to 3 atoms): 12 s each on 8 vCPUs (AMD EPYC).", "RPBE single point of a molecule in the DFT code, with a search for lower electronic states, 2 runs (2 to 3 atoms): 6 to 8 s each on 8 vCPUs (AMD EPYC).", "rev-vdW-DF2 single points on 2 structures in the DFT code, with a search for lower electronic states (112 atoms): 433 s on 32 vCPUs (AMD EPYC).", "RPBE single points on 2 structures in the DFT code, with a search for lower electronic states (112 atoms): 629 s on 32 vCPUs (AMD EPYC 9755).", "r²SCAN+rVV10 force constants by finite differences in the DFT code, 3 runs (109 to 112 atoms): 3,734 to 4,956 s each on 32 vCPUs (AMD EPYC).", "r²SCAN+rVV10 force constants by finite differences in the DFT code, 2 runs (2 to 3 atoms): 27 to 40 s each on 8 vCPUs (AMD EPYC)."]}